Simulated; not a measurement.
{"formula": "ZrSe2", "space_group": "P6_3mc", "property": "one free layer's structure and bands, and the energy to peel it off the crystal", "method": {"name": "r²SCAN+rVV10, with HSE06 for the gap that is marked so", "program": "dft", "known_error": "In our tests its exfoliation energies lay within the wide scatter of measurements for three crystals and 35% under the one measurement for a fourth, the gaps of 11 monolayers were on average a fifth narrower than tunnelling spectra give on a substrate (which itself narrows them), and the ionisation energies of three dichalcogenides were within 0.15 eV of the usual values on a substrate, so that with the narrow gaps their affinities came out 0.4 to 0.6 eV too large, while wide-gap BN's ionisation energy was 1.5 eV too small. Those tests were all without HSE06."}, "notes": ["The layer's values leave out spin–orbit coupling.", "The shortest contact between the crystal's layers is Se–Se.", "The layer was relaxed with about 14 Å of vacuum between its images, keeping its symmetry, and wasn't tested for distortions or unstable vibrations. Its cell is converged to about 0.3% by its stress, with any steps made between relaxations in fixed cells.", "The space group and the ground state are the bulk crystal's, as are the sizes of the errors in the later notes, though their warnings about the method hold for the layer too."], "caution": "Some of these results are doubtful; see the notes after them.", "values": {"exfoliation_energy_meV_per_Å2": 17.7, "exfoliation_energy_meV_per_atom": 73, "layer_band_gap_eV": 0.83, "layer_gap_is_direct": false, "layer_least_direct_gap_eV": 1.43, "layer_valence_top_at": "Γ", "layer_conduction_bottom_at": "M", "layer_band_gap_hse06_eV": 1.19, "layer_ionisation_energy_eV": 5.98, "layer_electron_affinity_eV": 5.15, "layer_magnetic_order": "none", "layer_thickness_between_outermost_nuclei_Å": 3.13, "layer_strain_when_freed_percent": 0.0, "layer_spacing_in_the_crystal_Å": 6.27, "shortest_contact_between_layers_Å": 3.82}, "structure": {"free_layer": {"layer_group_in_its_standard_setting": "p-3m1", "cell": {"a": 3.791, "b": 3.791, "gamma": 120.0}, "columns": ["element", "x", "y", "height_Å"], "atoms": [["Zr", 0.0, 0.0, 0.0], ["Se", 0.3333, 0.6667, -1.566], ["Se", 0.6667, 0.3333, 1.566]], "relaxed_in": "r²SCAN+rVV10"}, "bulk_crystal": {"cell": {"a": 3.791, "c": 12.539}, "sites": [["Zr", "2b", "1/3", "2/3", 0], ["Se", "2a", 0, 0, 0.1252], ["Se", "2b", "1/3", "2/3", 0.3752]], "relaxed_in": "r²SCAN+rVV10", "starting_structure": "a calculated one from the Open Quantum Materials Database"}}, "ground_state": {"method": "r²SCAN+rVV10", "program": "dft", "energy_above_hull_meV_per_atom": 6, "magnetic_order": "none"}, "notes_on_the_results": {"notes": ["Where the edges lie is less sure than the gap, since other valleys may come close.", "In HSE06, by the DFT code, at the same positions and without spin–orbit coupling, the layer's gap is 1.19 eV, indirect by 0.69 eV. The crystal's gap in HSE06 is 1.10 eV.", "The remaining notes are on the crystal's structure and ground state.", "The crystal's relaxation began in space group Cmc2_1 with 6 atoms in the primitive cell, and ended within 0.03 Å of the higher symmetry of space group P6_3mc.", "The crystal lies 6 meV per atom above another structure of this formula, one from the Materials Project in space group P-3m1.", "At its size, the gap in r²SCAN+rVV10 is typically 20 to 40% too narrow, by our tests, and can be under half the real one."]}, "run_times": {"this_property": ["r²SCAN+rVV10 single point, 4 runs: from 6 s (3 atoms, 64 k-points, cell with vacuum) to 23 s (6 atoms, 192 k-points) on 4 vCPUs (AMD EPYC), summing to 58 s.", "r²SCAN+rVV10 relaxation in a fixed cell, 2 runs (3 atoms, 64 k-points, cell with vacuum): 6 s (3 steps) and 7 s (4 steps) on 4 vCPUs (AMD EPYC).", "r²SCAN+rVV10 single point with band energies, 2 runs (3 atoms, 64 k-points, cell with vacuum): 8 s (bands at 45 k-points) and 12 s (bands at 95 k-points) on 4 vCPUs (AMD EPYC).", "HSE06 single point with band energies (3 atoms, 98 k-points, bands at 2 k-points, cell with vacuum): 23 s on 16 vCPUs (Intel Xeon).", "HSE06 single point (6 atoms, 96 k-points): 13 s on 16 vCPUs (AMD EPYC).", "Together these used 16 vCPU-minutes."]}}